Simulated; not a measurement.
{"formula": "Ca2Si", "space_group": "Pnma", "property": "Seebeck coefficient against doping and temperature", "of": {"carriers": "holes"}, "method": {"name": "Boltzmann equation at a constant relaxation time, on HSE06's bands with spin–orbit coupling, as our own script fitted them to its levels and r²SCAN's", "program": "The DFT code and BoltzTraP2 26.3.1", "known_error": "In our tests on 16 doped crystals with gaps under 1 eV in r²SCAN, it missed 66 measured coefficients by 20 μV/K in the median, and nine in ten by under 70. Our checks add no k-points between the lines that a note describes, so a value can occasionally be off by several times what they show, above all where many bands cross near an edge, as in a supercell."}, "notes": ["Each mass is that of one parabolic band with as many holes and the same conductivity or Seebeck coefficient. Those are of the holes alone, and count the undoped crystal's own among them.", "The values without an axis are for grains of all orientations side by side.", "While one sign of carrier conducts, the coefficient depends on how the relaxation time changes with energy, and not on its length. The second set of values has scattering in proportion to the density of states, which in doped crystals missed measurements by more, nearly always falling short, and sometimes had the wrong sign.", "The highest power factor is sought among the dopings of 10¹⁷ to 10²¹ per cm³ that give the coefficient the carriers' own sign, and leave the Fermi level within 0.5 eV of the gap.", "Doping only moves the Fermi level in the static crystal's bands, which is crude at 10²¹ per cm³. Phonon drag and polarons are left out, and whether the crystal can be so doped or so heated isn't calculated."], "caution": "Some of these results are doubtful; see the notes after them.", "values": {"net_doping_per_cm3": [1e+18, 1e+19, 1e+20, 1e+21], "seebeck_coefficient_microvolt_per_K": {"300 K": [446, 252, 92, 21], "600 K": [536, 342, 160, 50], "900 K": [144, 391, 216, 85]}, "seebeck_coefficient_with_scattering_by_density_of_states_microvolt_per_K": {"300 K": [394, 203, 51, -22], "600 K": [473, 283, 102, -25], "900 K": [-25, 315, 147, -7]}, "seebeck_coefficient_by_axis_microvolt_per_K": {"a": {"300 K": [442, 249, 87, 11], "600 K": [530, 335, 152, 26], "900 K": [410, 386, 200, 51]}, "b": {"300 K": [459, 265, 105, null], "600 K": [545, 368, 189, 103], "900 K": [-299, 392, 272, 163]}, "c": {"300 K": [461, 268, 106, null], "600 K": [559, 366, 185, 77], "900 K": [19, 415, 248, 112]}}, "conductivity_over_relaxation_time_1e18_per_ohm_m_s": {"300 K": [0.062, 0.61, 5.2, 25], "600 K": [0.051, 0.5, 4.5, 23], "900 K": [0.086, 0.4, 3.6, 20]}, "conductivity_over_relaxation_time_by_axis_1e18_per_ohm_m_s": {"a": {"300 K": [0.15, 1.5, 12, 48], "600 K": [0.12, 1.2, 10, 42], "900 K": [0.14, 0.87, 7.7, 36]}, "b": {"300 K": [0.016, 0.16, 1.5, null], "600 K": [0.015, 0.15, 1.5, 12], "900 K": [0.073, 0.15, 1.4, 12]}, "c": {"300 K": [0.02, 0.2, 2.0, null], "600 K": [0.02, 0.19, 1.9, 14], "900 K": [0.044, 0.18, 1.7, 12]}}, "undoped_seebeck_coefficient_microvolt_per_K": {"600 K": -185, "900 K": -166}, "undoped_seebeck_coefficient_with_scattering_by_density_of_states_microvolt_per_K": {"600 K": -408, "900 K": -252}, "undoped_seebeck_coefficient_by_axis_microvolt_per_K": {"a": {"600 K": 388, "900 K": 226}, "b": {"600 K": -638, "900 K": -466}, "c": {"600 K": -336, "900 K": -299}}, "undoped_conductivity_over_relaxation_time_1e18_per_ohm_m_s": {"600 K": 0.0045, "900 K": 0.085}, "undoped_conductivity_over_relaxation_time_by_axis_1e18_per_ohm_m_s": {"a": {"600 K": 0.0054, "900 K": 0.099}, "b": {"600 K": 0.0061, "900 K": 0.11}, "c": {"600 K": 0.0022, "900 K": 0.05}}, "undoped_carriers_of_each_sign_per_cm3": {"600 K": 3.3e+16, "900 K": 7.8e+17}, "fermi_level_below_the_valence_band_top_eV": {"300 K": [-0.07, -0.01, 0.09, 0.35], "600 K": [-0.2, -0.08, 0.07, 0.32], "900 K": [-0.34, -0.18, 0.01, 0.28]}, "conductivity_mass_in_electron_masses": {"300 K": [0.45, 0.46, 0.54, 1.1], "600 K": [0.55, 0.56, 0.63, 1.2], "900 K": [0.71, 0.72, 0.79, 1.4]}, "seebeck_mass_in_electron_masses": {"300 K": [0.69, 0.69, 0.7, 0.7], "600 K": [0.71, 0.71, 0.72, 0.85], "900 K": [0.77, 0.77, 0.79, 1.0]}, "highest_power_factor_over_relaxation_time_1e10_W_per_m_K2_s": {"300 K": 5.0, "600 K": 12, "900 K": 18}, "doping_at_that_power_factor_per_cm3": {"300 K": 4e+19, "600 K": 1e+20, "900 K": 2e+20}, "seebeck_coefficient_at_that_power_factor_microvolt_per_K": {"300 K": 148, "600 K": 155, "900 K": 160}, "gap_of_these_bands_eV": 0.71}, "structure": {"cell": {"a": 7.619, "b": 4.815, "c": 9.007}, "sites": [["Ca", "4c", 0.0194, 0.25, 0.1776], ["Ca", "4c", 0.1537, 0.25, 0.5751], ["Si", "4c", 0.2534, 0.25, 0.8958]], "relaxed_in": "r²SCAN", "starting_structure": "a calculated one from the Materials Project"}, "ground_state": {"method": "r²SCAN", "program": "dft", "energy_above_hull_meV_per_atom": 0, "magnetic_order": "none"}, "notes_on_the_results": {"notes": ["The bands are r²SCAN's, corrected by a fit to HSE06's own levels at 38 k-points. Near the edges the fit misses a point that is left out of it by about 6 meV, on average.", "The bands have a gap of 0.71 eV, against a gap of 0.54 eV in r²SCAN with spin–orbit coupling. HSE06 was made self-consistent on a thin k-mesh, which can widen a narrow gap by about 0.05 eV.", "Within 0.3 eV of their top, the valence bands have maxima at Γ (one valley).", "The sums count the calculated bands' states within 1.2 eV of the band edges, with BoltzTraP2's limit on the Fermi function's argument (fd._FD_XMAX) set to 60. For the second set, our script finds the mean squared velocity at each energy in bins of 0.005 meV, on up to eight randomly shifted k-meshes.", "BoltzTraP2 interpolated the bands from 700 k-points that symmetry leaves distinct, and misses further points near the edges by about 1 meV. The crystal's lattice planes lie up to 9.0 Å apart, so each k-point near a band edge was put on a line of 12 across the zone, at right angles to those planes. As a check, the sums were repeated with lines of half as many, and with a Fourier series that is smoother from one line to the next, each time with other random shifts. That changes the given tables of Seebeck coefficients and conductivities by 5% or less, with a coefficient's size taken as at least 86 μV/K and at most 500. Any that it changes by over 5%, or doesn't give, is null, as is an axis's coefficient wherever its conductivity is. So is any mass or power factor that rests on one, or itself changes by over 10%, or whose best doping isn't settled.", "The undoped crystal's own electrons and holes change the coefficient by 10 μV/K or more up to 10¹⁹ per cm³ at 900 K, and the second set's often at heavier doping and lower temperature too. Those values hang on the gap, and on giving electrons and holes the same relaxation time.", "The undoped values hang on the gap, and the coefficient above all on the assumption that electrons and holes have the same relaxation time. At 600 K they hold only for a perfect crystal, since a real one's defects can outnumber so few carriers. At 300 K so few carriers cross the gap that they aren't given.", "The remaining notes are on the crystal's structure and ground state.", "At its size, the gap in r²SCAN is typically 20 to 40% too narrow, by our tests, and can be under half the real one."]}, "run_times": {"this_property": ["r²SCAN+SOC single point with band energies, 8 runs (12 atoms, 60 k-points): from 12 s (bands at 8 k-points) to 42 s (bands at 90 k-points) on 16 vCPUs (AMD EPYC), summing to 2.9 min.", "Gaussian-process model of a hybrid's correction to the bands, 3 runs: 1 to 2 s each on 4 vCPUs (Intel Xeon), summing to 4 s.", "HSE06+SOC single point with band energies, 2 runs (12 atoms, 18 k-points, light settings): 76 s (bands at 12 k-points) and 1.8 min (bands at 18 k-points) on 16 vCPUs (AMD EPYC).", "r²SCAN+SOC single point with band energies, 4 runs (12 atoms, 60 k-points): from 77 s to 2.7 min (both of those: bands at 116 k-points) on 16 vCPUs (Intel Xeon), summing to 7.5 min.", "BoltzTraP2, band interpolation and Boltzmann transport, 3 runs (12 atoms, 14 bands): from 11 s to 19 s (both of those: 700 irreducible k-points) on 4 vCPUs (AMD EPYC), summing to 47 s.", "BoltzTraP2, band interpolation and search for valleys (12 atoms, 14 bands, 240 irreducible k-points): 6 s on 4 vCPUs (AMD EPYC).", "Together these used 3.7 vCPU-hours."]}}